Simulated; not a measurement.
{"formula": "Sc2Fe2CP2", "space_group": "C2/m", "property": "relaxed structure and formation energy", "method": {"name": "r²SCAN", "program": "dft", "known_error": "On magnetic metals in our tests, it missed measured formation enthalpies by 0.08 eV per atom and volumes by 2% on average. Its competing phases and elements may have used any of our builds. Put on one zero, their energies agreed within 0.13 meV per atom in nine of ten, but about one magnetic run in fifty ended in another state."}, "notes": ["A learned potential took the relaxation's first steps, and DFT finished it. No distortion of lower symmetry was looked for, except any that an order of spins or orbitals brings, so the crystal may be unstable against one.", "The hull is built from a list of measured and predicted phases of these elements, in the same method. Most of those were relaxed by a learned potential and then loosely by DFT, which in a few left the potential's cell as it was.", "In our tests the cohesive energies of 22 transition metals missed by 0.4 eV per atom on average, and a compound carries its elements' errors in proportion.", "The states at the Fermi level are averaged over about 0.1 eV.", "Our list of phases has no other structure of this formula, so none was compared.", "r²SCAN puts the magnetic metals Cr, Fe and Co too low in energy beside many of their compounds, so one that has been made can seem unstable, most of all where that element is among its competing phases. In our tests, the formation energies of CoSb, Co₂P, Zr₂Co, HfCo₂, FeGe, FeSi and Cr₃Si lay about 0.1 to 0.2 eV per atom above measured ones, but those of Pt's alloys with Cr or Fe (CrPt₃, FePt, FePt₃ and Fe₃Pt) lay about as far below."], "caution": "Some of these results are doubtful; see the notes after them.", "values": {"formation_energy_eV_per_atom": -0.83, "energy_above_hull_meV_per_atom": 137, "cohesive_energy_eV_per_atom": 5.37, "band_gap_eV": 0.0, "states_at_fermi_level_per_eV_per_atom": 0.48, "unenhanced_sommerfeld_coefficient_mJ_per_K2_per_mol_of_atoms": 1.13, "density_g_per_cm3": 4.99, "volume_Å3_per_atom": 13.1, "magnetic_order": "antiferromagnetic", "kind_of_order_is_decided_in_this_method": true, "net_moment_μB_per_formula_unit": 0.0, "dimensions_of_bonding": 3, "is_polar": false, "nearest_neighbours_Å": {"Fe–C": 1.76, "Fe–P": 2.18, "Sc–C": 2.41}, "neighbours": {"Sc": "2 C at 2.41 Å (99° apart), 5 P (2 at 2.74, 1 at 2.76 and 2 at 2.94 Å), 6 Fe (2 at 2.92, 1 at 3.01 and 3 at 3.04 Å) and 6 Sc at 3.13 to 3.66 Å [1 more P at 3.46 Å]", "Fe": "1 C at 1.76 Å, 3 P (2 at 2.18 and 1 at 2.25 Å), 2 Fe at 2.63 Å and 6 Sc (2 at 2.92, 1 at 3.01 and 3 at 3.04 Å) [FeCP₃ tetrahedron, angles 104 to 114°]", "C": "2 Fe at 1.76 Å (180° apart) and 4 Sc at 2.41 Å", "P": "3 Fe (2 at 2.18 and 1 at 2.25 Å) and 5 Sc (2 at 2.74, 1 at 2.76 and 2 at 2.94 Å)"}, "lowest_mixture_of_other_formulas": [{"formula": "ScP", "space_group": "Fm-3m", "share_of_atoms": 0.571, "formation_energy_eV_per_atom": -1.693, "structure_is_from": "the Materials Project"}, {"formula": "Fe", "share_of_atoms": 0.286}, {"formula": "C", "share_of_atoms": 0.143}], "energy_above_that_mixture_meV_per_atom": 137}, "structure": {"cell": {"a": 10.121, "b": 3.657, "c": 6.255, "beta": 127.63}, "sites": [["Sc", "4i", 0.4363, 0, 0.7004], ["Fe", "4i", 0.2026, 0, 0.0921], ["C", "2a", 0, 0, 0], ["P", "4i", 0.1626, 0, 0.6973]], "relaxed_in": "r²SCAN", "before_relaxation": {"source": "a calculated one from the Alexandria database", "space_group": "C2/m", "cell": {"a": 10.103, "b": 3.673, "c": 6.268, "beta": 127.73}, "sites": [["Sc", "4i", 0.4357, 0, 0.7002], ["Fe", "4i", 0.2034, 0, 0.0914], ["C", "2a", 0, 0, 0], ["P", "4i", 0.1617, 0, 0.6951]]}}, "notes_on_the_results": {"notes": ["Through its 2 C and 5 P, Sc shares faces with 3 Sc, edges with 5 Sc and 6 Fe, and corners with 6 Sc and 7 Fe. Through its 1 C and 3 P, Fe shares edges with 6 Sc and 2 Fe, and corners with 7 Sc and 3 Fe (Fe–C/P–Fe 114 to 180°).", "The formation energy is relative to hcp Sc (ferromagnetic in r²SCAN, unlike the real metal; the moments lower that metal by about 40 meV per Sc atom), ferromagnetic bcc Fe, graphite and black P (measured enthalpies usually start from red P or else from white P, which lies higher).", "DFT often gives a metal weak moments that the real one lacks, so this one's may not be real."]}, "run_times": {"relaxation_and_ground_state": ["The learned potential PET-OMat, first guess at the structure, which DFT may not use (7 atoms): 10 s on 4 vCPUs (AMD EPYC).", "r²SCAN single point, 9 runs (7 atoms): from 10 s (360 k-points, light settings) to 33 s (360 k-points, spin-polarised, light settings) on 4 vCPUs (AMD EPYC), summing to 2.6 min.", "r²SCAN single point, 18 runs: from 9 s (14 atoms, 180 k-points, spin-polarised, light settings) to 48 s (14 atoms, 576 k-points, spin-polarised) on 16 vCPUs, summing to 5.4 min.", "r²SCAN relaxation, 7 runs: from 8 s (7 atoms, 400 k-points, 6 steps) to 36 s (14 atoms, 180 k-points, spin-polarised, 12 steps) on 16 vCPUs (AMD EPYC), summing to 3.0 min.", "r²SCAN single point with band energies (14 atoms, 576 k-points, bands at 643 k-points, spin-polarised): 73 s on 16 vCPUs (AMD EPYC).", "Together these used 2.7 vCPU-hours."]}}